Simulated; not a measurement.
{"formula": "Mg4TeSe2S", "space_group": "P-4m2", "property": "electronic permittivity and Born charges", "method": {"name": "HSE06 perturbation theory, with the ions held, on the structure from r²SCAN+rVV10", "program": "dft", "known_error": "In our tests of HSE06 on 19 crystals without moments, the electronic permittivity was typically 2% from the measured one, and at worst 35% too low."}, "notes": ["Those differ slightly, which adds to the error of any difference between the runs, and can by itself fail a check.", "The indices and the reflectance, at normal incidence, hold well below the gap and above the vibrations, and the polarisability is by Clausius and Mossotti's relation. A single permittivity is a mean over directions, and the single index and the reflectance follow from the mean electronic permittivity. The principal indices are listed lowest first, and the birefringence is their spread.", "Tensors have x along a and y in the plane of a and b, and a Born tensor is that of the atom at its site's listed position, with a row for each direction of the field. An element's sites are numbered in the structure's order.", "The structure's stability wasn't tested in HSE06.", "The values leave out spin–orbit coupling.", "The remaining notes are on the crystal's structure and ground state.", "The gap in r²SCAN+rVV10 is typically 20 to 30% too narrow, by our tests."], "caution": "Some of these results are doubtful; see the notes after them.", "values": {"electronic_permittivity": 4.35, "refractive_index": 2.09, "principal_refractive_indices": [2.086, 2.087, 2.087], "birefringence": 0.001, "reflectance_below_the_gap": 0.124, "electronic_polarisability_Å3_per_formula_unit": 27.0, "electronic_permittivity_tensor": [[4.36, 0, 0], [0, 4.36, 0], [0, 0, 4.35]], "born_charges_e": [{"site": "Mg1", "mean": 1.86, "tensor": [[1.86, 0, 0], [0, 1.86, 0], [0, 0, 1.87]]}, {"site": "Mg2", "mean": 1.98, "tensor": [[2.0, 0, 0], [0, 1.95, 0], [0, 0, 1.98]]}, {"site": "Te", "mean": -1.74, "tensor": [[-1.7, 0, 0], [0, -1.7, 0], [0, 0, -1.82]]}, {"site": "Se", "mean": -1.93, "tensor": [[-1.93, 0, 0], [0, -1.94, 0], [0, 0, -1.92]]}, {"site": "S", "mean": -2.08, "tensor": [[-2.11, 0, 0], [0, -2.11, 0], [0, 0, -2.03]]}]}, "structure": {"cell": {"a": 4.259, "c": 11.794}, "sites": [["Mg", "2g", 0, 0.5, 0.1467], ["Mg", "2g", 0, 0.5, 0.6077], ["Te", "1a", 0, 0, 0], ["Se", "2f", 0.5, 0.5, 0.2702], ["S", "1d", 0, 0, 0.5]], "relaxed_in": "r²SCAN+rVV10", "starting_structure": "a calculated one, made by putting other elements into a structure from the Materials Project or the Crystallography Open Database and relaxing it with the learned potential PET-OMat"}, "ground_state": {"method": "r²SCAN+rVV10", "program": "dft", "energy_above_hull_meV_per_atom": 48, "magnetic_order": "none"}, "notes_on_the_results": {"notes": ["The field's k-mesh was a little too coarse. So HSE06's response is corrected by two thirds of the change that r²SCAN shows from that mesh to a converged one, since HSE06's electronic permittivity changed by about that share in our tests. Uncorrected, the mean electronic permittivity is 4.26."]}, "run_times": {"this_property": ["HSE06 single point (8 atoms, 18 k-points): 11 s on 16 vCPUs (AMD EPYC).", "HSE06 DFPT permittivity and Born charges with their ground state (8 atoms, 18 k-points): 3.1 min on 16 vCPUs (AMD EPYC).", "r²SCAN DFPT permittivity and Born charges with their ground state (8 atoms, 18 k-points): 48 s on 4 vCPUs (AMD EPYC).", "r²SCAN DFPT permittivity and Born charges with their ground state (8 atoms, 100 k-points, further k-points of its own for the field's response): 27 s on 16 vCPUs (AMD EPYC).", "Together these used 63 vCPU-minutes."]}}